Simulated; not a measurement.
{"formula": "Cu2MgSiTe4", "space_group": "I-42m", "property": "point defect", "of": {"defect": "Fe on Mg's site"}, "method": {"name": "DD-RSH-CAM supercell at one k-point, with the atoms held where r²SCAN+rVV10 left them after a search in PBEsol, and corrected for its size", "program": "VASP 6.6.1, with our DFT code for the band gap and the permittivities, and pydefect 0.10.1 for the correction", "known_error": "Only four levels of V to Ni in semiconductors were checked, which were 0.5 eV from measured ones on average and up to 1.2."}, "notes": ["Charges from +2 to −4 were calculated, in a supercell of 48 atoms whose images lie 11.3 Å apart. There, at one mean-value k-point, away from Γ, VASP relaxed 36 defect structures with PBEsol, and then, with r²SCAN+rVV10, the best at each charge that the defect held. A relaxation stops, often at its first step in the second functional, once it is predicted to gain under 4 meV more in the first or 8 meV in the second, and that gain is counted. One that runs out of steps may have up to 50 meV left. The size correction (after Kumagai and Oba) uses a static permittivity of 10.5 to 11.1 by axis.", "Where Fe has a partly filled d or f shell, its levels are less sure, since its structures and spins come from semilocal functionals, and a hybrid too can misplace such a shell.", "An electron that might trap itself beside it wasn't sought. Only the nearest neighbours are listed, so longer bonds may be left out.", "The remaining notes are on the crystal's structure and ground state.", "r²SCAN+rVV10 puts Cu's and Ag's filled d levels too high, so such a compound's gap is typically 0.6 to 1.1 eV too narrow, and can close.", "With spin–orbit coupling a gap in r²SCAN+rVV10 is usually too narrow, so it needn't be nearer the real one than the gap without."], "caution": "Some of these results are doubtful; see the notes after them.", "values": {"host_band_gap_eV": 1.82, "stable_charges": [0], "transition_levels": []}, "structure": {"cell": {"a": 6.11, "c": 11.741}, "sites": [["Cu", "4d", 0, 0.5, 0.25], ["Mg", "2a", 0, 0, 0], ["Si", "2b", 0, 0, 0.5], ["Te", "8i", 0.232, 0.232, 0.3667]], "relaxed_in": "r²SCAN+rVV10", "starting_structure": "a calculated one, made by putting other elements into a structure from the Materials Project or the Crystallography Open Database and relaxing it with the learned potential PET-OMat"}, "ground_state": {"method": "r²SCAN+rVV10", "program": "our DFT code", "energy_above_hull_meV_per_atom": 25, "magnetic_order": "none"}, "notes_on_the_results": {"notes": ["VASP then ran DD-RSH-CAM on six of the defect's structures and on the perfect cell, with the atoms held. Those are the states that were stable in r²SCAN or might become so, with any other spin that lay lowest in PBEsol but that neither of the two could hold, and the hybrid hasn't tested any other charge. The valence-band top is the perfect cell's highest level, moved by r²SCAN's step from its k-point to the true top, and the gap of 1.8 eV is DD-RSH-CAM's by our DFT code. These values leave out spin–orbit coupling, which narrows the ground state's gap by 0.15 eV. DD-RSH-CAM's share of exact exchange falls from 100% at short range to 11% at long range, which is the inverse of the crystal's electronic permittivity, and is half way between at 0.4 Å. In our tests DD-RSH-CAM gives Cu₂O its measured gap, but makes those of CuCl, CuBr and CuI 0.5 to 0.8 eV too wide.", "The defect is neutral at every Fermi level, with no level found in the gap. No positive state was found to be stable in the gap. No negative state was found to be stable in the gap (though the crossing (0/−1) lies only 0.17 eV inside the conduction band).", "Counting from the valence-band top, the study from r²SCAN+rVV10's energies, in HSE06's gap of 1.6 eV, has (+1/0) at 0.07 eV; (0/−1) at 1.27 eV. That puts (+1/0) 1.50 eV and (0/−1) 0.29 eV below HSE06's conduction-band bottom.", "At a charge of 0, with four unpaired electrons and 98% of the atoms' spin on one Fe, it has 4 Te at 2.65 Å, where Mg had 4 Te at 2.80 Å.", "In DD-RSH-CAM some of the charge is in a band at a charge of +2 and +1, so those are left out.", "At a charge of 0, DD-RSH-CAM leaves a force of 0.7 eV/Å, net of any in the perfect cell, on an atom, so that state might gain up to some tenths of an eV by relaxing."]}, "run_times": {"this_property": ["Our DFT code, r²SCAN DFPT permittivity and Born charges with their ground state (8 atoms, 5×5×5 k-mesh, further k-points of its own for the field's response): 84 s on 4 vCPUs (AMD EPYC).", "Our DFT code, RPA@r²SCAN dielectric matrix at one q-point with its ground state (8 atoms, 4 k-points, 914 empty bands, 150 eV screening cutoff): 25 s on 16 vCPUs (AMD EPYC).", "Our DFT code, DD-RSH-CAM single point (8 atoms, 75 k-points): 53 s on 16 vCPUs (AMD EPYC).", "Our DFT code, DD-RSH-CAM's screened stand-in single point with band energies (8 atoms, 75 k-points, bands at 4 k-points): 91 s on 16 vCPUs (AMD EPYC).", "Our DFT code, r²SCAN single point, 2 runs (8 atoms): 13 s (75 k-points) and 15 s (200 k-points) on 4 vCPUs (Intel Xeon).", "Our DFT code, r²SCAN single point with band energies, 3 runs (8 atoms): from 6 s (75 k-points, bands at 14 k-points) to 10 s (75 k-points, bands at 49 k-points) on 4 vCPUs, summing to 24 s.", "Our DFT code, HSE06 single point with band energies (8 atoms, 75 k-points, bands at 4 k-points): 74 s on 16 vCPUs (AMD EPYC).", "Our DFT code, r²SCAN DFPT Γ-point phonons, permittivity and Born charges with their ground state (8 atoms, 5×5×5 k-mesh, further k-points of its own for the field's response): 60 s on 16 vCPUs (AMD EPYC).", "pydefect, finite-size charge corrections, 45 runs: 2 to 3 s each on 4 vCPUs, summing to 91 s.", "Its runs, timed or not, include those on the perfect crystal, and the semilocal search for the defect's structures."]}}